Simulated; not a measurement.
{"film": "amorphous Ga₂O₃", "defect": "one H in an oxygen vacancy", "method": "Plane-wave PAW DFT in VASP 6.6.1, with the potentials In_d, Ga_d_GW, Zn, O and H, at 450 eV, in a periodic amorphous cell of about 72 metal atoms, made self-consistent at the one k-point (¼, ¼, ¼). Each run begins with a rough one in PBEsol, which in a charged cell gives a BRMIX warning, as it starts from neutral atoms. Every run is a single point at a structure that r²SCAN relaxed in our DFT code, in a cell that a learned potential had quenched. A defect's structure is a minimum from a search about one site. It needn't be the lowest there, nor its charge the stable one. The cell has one defect for about 100 O, and a uniform background cancels any charge. Its O are matched to the perfect film's by the least movement, which also names any vacant site, and a distance from the defect is from the nearest of that site and its H. r²SCAN and LAK are meta-GGAs, and HSE06 is a screened hybrid. A shift is a core electron's binding energy, as XPS sees it, less its element's mean in the perfect cell. An initial-state shift has no hole, and is that of the depth of r²SCAN's 1s level, for the metals too. A shift with the hole comes from the cost in total energy of taking an electron from one atom's O 1s, In 3d, Ga 2p or Zn 2p shell and out of the cell, while the valence electrons relax, without spin, and the atoms and the other core electrons are held. That cost less the 1s level's depth is set against its mean over eight O, or two atoms of that metal, drawn at random from the perfect cell, and the difference is added to the initial-state shift. A defect's cell is aligned with the perfect one on the levels of the half of the atoms that lie furthest from the defect. The atoms described are any hydroxyl's O, the nearest metal to any H on metal and, where electrons are trapped, the nearby metal or pair of metals whose spheres gain most s electrons in r²SCAN. Beside an H, those must also match the metals that hold the electrons in our DFT code. If that leaves no O or no metal, the most changed one is added, which is that within 4 Å whose 1s level the defect moves most, up or down. In, Ga and Zn count as bonded to O within 2.65, 2.35 and 2.5 Å, and to H within 2.45, 2.2 and 2.25, and H to O within 1.3.", "film's_making": "The film is modelled by 8 cubic, periodic and stoichiometric cells of 180 atoms, with no surface and no hydrogen of their own. A learned potential cooled each from a melt, at 10 K/ps from 1,900 to 700 K, at no pressure. r²SCAN relaxed the cells to zero pressure, though a cube keeps a shear stress of about 1 GPa, and aged them: it put a vacancy (neutral, and +2) or a proton at each O, or a hydride beside each metal atom, relaxed, undid that and relaxed again, and kept any form that was over 0.04 eV lower with no O–O or metal–metal bond. A wider search can still find lower ones. A sputtered or ALD film isn't made so, and its structure may differ.", "known_errors": "An initial-state shift can have the wrong sign beside a defect: in our first 450 or so defects, r²SCAN's hole added 0.4 to 1.0 eV at a hydroxyl, and took 0.3 to 1.0 eV from a metal with trapped electrons, 0.2 ± 0.1 from a hydride's metal and 0.1 ± 0.2 from an O beside a vacancy. Beside a charged defect that was alone, with no free carriers, the shifts would be roughly 0.2 eV higher for each positive charge and lower for each negative one, which can be 100% of them, and that isn't added. The few drawn atoms leave the zero of the shifts with a hole unsure by about 0.04 eV, or 8% of a shift of 0.5 eV. In five defects' cells, a cutoff of 600 eV or four k-points moved r²SCAN's shifts by at most 0.01 eV, or 2% of their mean size. Between gases, such shifts were within about 5% of those of PySCF with all electrons, though each metal had only two or three gases. No larger cell was tried, and no second code has repeated a film.", "lab_check": "Against hydroxyls' measured O 1s shifts in eight crystalline hydroxides and oxyhydroxides, r²SCAN's were 14% (0.16 eV) off on average, mostly too small, which passes our bar of 25%. LAK's and HSE06's were 12% off. In amorphous InGaZnO₄, ZnGa₂O₄ and ZnAl₂O₄, seven separations of O 1s from a metal's line, less the same in that metal's own oxide, were 92% (0.23 eV) off in r²SCAN, which misses that bar, though the sources themselves scatter by 0.1 to 0.3 eV. The shifts of metal–metal bonds in GaSe and InSe had the right sign and were 33% too small, but are too few for a test. No shift at a vacancy or a hydride was checked.", "series": "XPS shifts: single H atoms in oxygen vacancies in amorphous Ga₂O₃", "cell": {"name": "cell 5, site 136", "atoms_with_no_defect": "Ga72 O108", "side_Å": 12.87, "film's_density_g/cm³": 5.26}, "charge": "−1", "hydrogen_is": "H on metal", "metals_about_the_vacant_site_in_the_perfect_film": "Ga3", "atoms_within_4_Å_of_the_defect_or_described_below,_by_their_numbers_in_this_cell,_xyz_in_Å": "the vacant site: 0.60 0.77 -0.47; H 179: 0.00 0.00 0.00; Ga 36: 1.85 0.02 -0.60; Ga 58: -1.32 -0.22 -0.79; Ga 60: 1.33 2.45 -0.56; O 172: 1.64 -1.92 -0.32; O 156: -2.28 1.01 0.54; O 150: -0.34 -1.37 -2.17; O 170: -0.36 3.24 -0.30; O 104: -2.21 -1.45 0.32; O 74: 0.46 2.41 -2.83; O 100: 2.69 0.03 -2.36; O 144: 3.53 0.22 0.32; O 177: 0.98 -0.78 2.86; O 103: 2.19 2.92 1.18; Ga 12: -2.56 -0.33 1.83; O 84: -2.10 0.58 -2.30; Ga 45: -1.72 2.67 0.84; Ga 55: 0.76 -2.76 -1.73; O 122: 2.84 3.11 -1.61; Ga 16: -0.90 1.41 -3.49; Ga 33: 3.55 1.70 1.43; Ga 26: 3.53 1.65 -2.51; O 134: -1.64 0.21 3.28", "about_this_form": ["A wider search in r²SCAN has since found a lower form at this site and charge.", "Its H is bonded as at charge +1, and metals nearby trap the two further electrons. Except in Ga-rich films with no In, such forms nearly always lie over their site's form at +1 in HSE06, even with the Fermi level at the conduction edge."], "atoms": [{"line": "O 1s of atom 144", "is": "the most changed O within 4 Å", "neighbours_(and_how_many_O_each_metal_has)": "Ga at 1.86 Å (4 O), Ga at 1.92 Å (3 O), Ga at 1.92 Å (5 O)", "from_the_defect_Å": 3.08, "in_the_perfect_film": "Ga at 1.86 Å (4 O), Ga at 1.87 Å (4 O), Ga at 1.98 Å (5 O)", "moved_from_there_Å": 0.14, "initial-state_shift_in_r²SCAN_eV": -0.08, "of_which_the_change_from_the_perfect_film_eV": -0.45, "shift_with_the_hole_eV": {"r²SCAN": -0.26, "LAK": -0.29, "HSE06": -0.28}}, {"line": "Ga 2p of atom 58", "is": "the nearest metal to an H on metal", "neighbours": "O at 1.88, 1.88, 2.04 and 2.05 Å; H at 1.55 Å; nearest metal Ga at 2.89 Å", "from_the_defect_Å": 1.55, "in_the_perfect_film": "O at 1.89, 1.89, 1.91, 1.96 and 2.02 Å; nearest metal Ga at 2.94 Å", "moved_from_there_Å": 0.29, "initial-state_shift_in_r²SCAN_eV": -0.2, "of_which_the_change_from_the_perfect_film_eV": -0.23, "shift_with_the_hole_eV": {"r²SCAN": -0.49, "LAK": -0.5, "HSE06": -0.53}}, {"line": "Ga 2p of atom 60", "is": "a metal with a share of the trapped electrons", "neighbours": "O at 1.89, 1.95 and 2.00 Å; nearest metal Ga at 2.48 Å", "from_the_defect_Å": 1.83, "in_the_perfect_film": "O at 1.83, 1.91, 1.92, 2.03 and 2.16 Å; nearest metal Ga at 3.13 Å", "moved_from_there_Å": 0.3, "s_electrons_gained_in_r²SCAN": 0.15, "initial-state_shift_in_r²SCAN_eV": -0.19, "of_which_the_change_from_the_perfect_film_eV": -0.45, "shift_with_the_hole_eV": {"r²SCAN": -0.68, "LAK": -0.72, "HSE06": -0.74}}, {"line": "Ga 2p of atom 36", "is": "a metal with a share of the trapped electrons", "neighbours": "O at 1.92, 1.95 and 1.97 Å; H at 1.95 Å; nearest metal Ga at 2.48 Å", "from_the_defect_Å": 1.46, "in_the_perfect_film": "O at 1.83, 1.84, 1.86 and 1.88 Å; nearest metal Ga at 3.00 Å", "moved_from_there_Å": 0.47, "s_electrons_gained_in_r²SCAN": 0.1, "initial-state_shift_in_r²SCAN_eV": 0.03, "of_which_the_change_from_the_perfect_film_eV": -0.23, "shift_with_the_hole_eV": {"r²SCAN": -0.44, "LAK": -0.48, "HSE06": -0.48}}], "other_atoms_within_4_Å": {"columns": "the atom (and its neighbours), its distance from the defect in Å, its initial-state shift in r²SCAN, and the change in that from the perfect film, in eV", "rows": ["O 172 (Ga3) 2.54 0.21 -0.27", "O 156 (Ga3) 2.55 -0.37 -0.15", "O 150 (Ga3) 2.59 -0.32 -0.09", "O 170 (Ga3) 2.66 -0.01 0.07", "O 104 (Ga3) 2.66 -0.04 -0.05", "O 74 (Ga2, was Ga3) 2.88 -0.54 -0.41", "O 100 (Ga3) 2.92 0.07 -0.27", "O 177 (Ga2) 3.13 -0.98 0.10", "O 103 (Ga3) 3.14 -0.27 -0.12", "Ga 12 (4 O) 3.16 0.08 0.01", "O 84 (Ga3) 3.17 0.28 0.03", "Ga 45 (4 O) 3.28 -0.15 0.08", "Ga 55 (4 O) 3.35 -0.07 -0.21", "O 122 (Ga3) 3.43 0.09 -0.30", "Ga 16 (4 O) 3.44 -0.12 -0.14", "Ga 33 (4 O) 3.63 0.29 -0.12", "Ga 26 (4 O) 3.67 0.27 -0.12", "O 134 (Ga3) 3.67 -0.61 0.12"]}, "initial-state_shifts_in_r²SCAN_of_the_cell's_107_O": {"mean_change_from_the_perfect_film_of_the_13_within_4_Å_eV": -0.14, "greatest_eV": {"here": 1.37, "at_the_same_sites_in_the_perfect_film": 1.3}, "number_over_+0.8_eV": {"here": 1, "at_the_same_sites_in_the_perfect_film": 1}}, "rough_addition_to_the_shifts_beside_the_defect_if_it_were_alone,_with_no_background_or_free_carriers,_as_a_point_charge_in_the_film's_calculated_static_permittivity_eV": -0.23, "mean_seconds_for_one_hole_on_16_vCPUs,_with_the_last_two_starting_from_r²SCAN's_orbitals": {"the start in PBEsol": 258, "r²SCAN": 383, "LAK": 366, "HSE06": 2622}, "run_times": ["r²SCAN ground state, with core levels and field gradients, in VASP, 2 runs (180 atoms): 534 to 764 s each on 16 vCPUs (AMD EPYC).", "single points with a core hole in r²SCAN, then LAK, then HSE06, in VASP, 4 runs (180 atoms): 3,200 to 4,642 s each on 16 vCPUs (AMD EPYC, Intel Xeon).", "LAK ground state, with core levels and field gradients, in VASP (180 atoms): 668 s on 16 vCPUs (AMD EPYC).", "HSE06 ground state, with core levels and field gradients, in VASP (180 atoms): 2,710 s on 16 vCPUs (Intel Xeon)."]}